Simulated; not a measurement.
{"formula": "BaScReO6", "space_group": "P312", "property": "band gap", "method": {"name": "HSE06, without phonons or spin–orbit coupling, but for the values that name the coupling", "program": "dft", "known_error": "In our tests on 25 oxides of early transition metals to which it gave 2 to 4 eV, HSE06 missed the measured gap, mostly an edge of absorption, by 0.4 eV on average, and was usually too wide."}, "notes": ["The change that spin–orbit coupling makes to the gap is from HSE06 made self-consistent with it."], "values": {"band_gap_eV": 3.61, "gap_type": "direct", "valence_top_at": "Γ", "conduction_bottom_at": "Γ", "least_direct_gap_eV": 3.61, "band_gap_with_spin_orbit_eV": 3.54, "least_direct_gap_with_spin_orbit_eV": 3.54}, "structure": {"cell": {"a": 5.344, "c": 5.622}, "sites": [["Ba", "1a", 0, 0, 0], ["Sc", "1d", "1/3", "2/3", 0.5], ["Re", "1f", "2/3", "1/3", 0.5], ["O", "6l", 0.4032, 0.029, 0.6935]], "relaxed_in": "r²SCAN", "starting_structure": "a calculated one from the Alexandria database"}, "ground_state": {"method": "r²SCAN", "program": "dft", "energy_above_hull_meV_per_atom": 66, "band_gap_eV": 2.61, "band_gap_with_spin_orbit_eV": 2.54, "magnetic_order": "none"}, "run_times": {"this_property": ["HSE06 single point with band energies (9 atoms, 81 k-points, bands at 5 k-points): 32 s on 16 vCPUs (Intel Xeon).", "HSE06 single point (9 atoms, 3×3×3 k-mesh): 11 s on 16 vCPUs (Intel Xeon).", "HSE06+SOC single point (9 atoms, 3×3×3 k-mesh): 73 s on 16 vCPUs (Intel Xeon).", "Together these used 31 vCPU-minutes."]}}